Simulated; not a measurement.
{"formula": "NiZrSnSe3", "space_group": "Cmcm", "property": "relaxed structure and formation energy", "method": {"name": "r²SCAN+rVV10", "program": "dft", "known_error": "On layered crystals in our tests, it missed measured formation enthalpies by 0.08 eV per atom and volumes by 1.9% on average. Its competing phases and elements may have used any of our builds. Put on one zero, their energies agreed within 0.13 meV per atom in nine of ten, but about one magnetic run in fifty ended in another state."}, "notes": ["A learned potential took the relaxation's first steps, and DFT finished it. No distortion of lower symmetry was looked for, except any that an order of spins or orbitals brings, so the crystal may be unstable against one.", "The values with spin–orbit coupling rest on a further run, with no atom moved. All the others leave it out.", "The hull is built from a list of measured and predicted phases of these elements, in the same method. Most of those were relaxed by a learned potential and then loosely by DFT, which in a few left the potential's cell as it was.", "In our tests the cohesive energies of 22 transition metals missed by 0.4 eV per atom on average, and a compound carries its elements' errors in proportion.", "A label such as Se1 counts that element's sites, in the structure's order.", "Our list of phases has no other structure of this formula, so none was compared."], "caution": "Some of these results are doubtful; see the notes after them.", "structure": {"cell": {"a": 3.736, "b": 13.976, "c": 10.132}, "sites": [["Ni", "4c", 0, 0.4416, 0.25], ["Zr", "4a", 0, 0, 0], ["Sn", "4c", 0, 0.7992, 0.25], ["Se", "4c", 0, 0.0584, 0.25], ["Se", "8f", 0, 0.3624, 0.039]], "relaxed_in": "r²SCAN+rVV10", "before_relaxation": {"source": "a calculated one from the Alexandria database", "space_group": "Cmcm", "cell": {"a": 3.757, "b": 14.735, "c": 10.181}, "sites": [["Ni", "4c", 0, 0.4472, 0.25], ["Zr", "4a", 0, 0, 0], ["Sn", "4c", 0, 0.8092, 0.25], ["Se", "4c", 0, 0.0577, 0.25], ["Se", "8f", 0, 0.3672, 0.039]]}}, "values": {"formation_energy_eV_per_atom": -0.894, "energy_above_hull_meV_per_atom": 89, "cohesive_energy_eV_per_atom": 4.64, "band_gap_eV": 0.0, "states_at_fermi_level_per_eV_per_atom": 0.11, "unenhanced_sommerfeld_coefficient_mJ_per_K2_per_mol_of_atoms": 0.26, "density_g_per_cm3": 6.35, "volume_Å3_per_atom": 22.04, "magnetic_order": "none", "formation_energy_with_spin_orbit_eV_per_atom": -0.89, "band_gap_with_spin_orbit_eV": 0.0, "states_at_fermi_level_with_spin_orbit_per_eV_per_atom": 0.11, "dimensions_of_bonding": 2, "is_polar": false, "nearest_neighbours_Å": {"Ni–Se": 2.41, "Zr–Se": 2.66, "Ni–Sn": 2.73}, "neighbours": {"Ni": "4 Se (2 at 2.41 and 2 at 2.48 Å), 2 Sn at 2.73 Å and 4 Zr at 3.25 Å [NiSe₄ tetrahedron, angles 98 to 125°]", "Zr": "6 Se (2 at 2.66 and 4 at 2.71 Å), 4 Ni at 3.25 Å and 2 Zr at 3.74 Å [ZrSe₆ octahedron, angles 85 to 95°]", "Sn": "2 Ni at 2.73 Å and 4 Se at 2.97 Å [SnSe₄, all to one side, with angles of 78, 92 and 145°]", "Se1": "2 Ni at 2.48 Å and 2 Zr at 2.66 Å", "Se2": "1 Ni at 2.41 Å, 2 Zr at 2.71 Å and 2 Sn at 2.97 Å"}, "shortest_distances_of_other_pairs_Å": {"Ni–Ni": 3.74, "Sn–Sn": 3.74, "Zr–Sn": 3.78}, "lowest_mixture_of_other_formulas": [{"formula": "ZrSe2", "space_group": "P-3m1", "share_of_atoms": 0.5, "formation_energy_eV_per_atom": -1.57, "structure_is_from": "the Materials Project"}, {"formula": "NiSnSe", "space_group": "Pbca", "share_of_atoms": 0.5, "formation_energy_eV_per_atom": -0.396, "structure_is_by_analogy": true}], "energy_above_that_mixture_meV_per_atom": 89}, "notes_on_the_results": {"notes": ["The states at the Fermi level are averaged over about 0.1 eV. Its bands overlap so little that this average may be what gives it most of them, so they and the Sommerfeld coefficient are only rough.", "Through its 4 Se, Ni shares edges with 4 Zr and 2 Sn, and corners with 2 Ni (Ni–Se–Ni 98°). Through its 6 Se, Zr shares edges with 4 Ni, 2 Zr and 2 Sn, and corners with 2 Zr (Zr–Se–Zr 144°) and 4 Sn. Through its 4 Se, Sn shares edges with 2 Ni, 2 Zr and 2 Sn, and corners with 4 Zr.", "The strongest bonds, judged by their lengths, form layers, and the shortest contact between those is Sn–Se at 3.70 Å.", "The formation energy is relative to ferromagnetic fcc Ni, ω-Zr (lower in r²SCAN+rVV10 than its usual form), grey Sn and trigonal Se.", "No lower state came from starting with parallel spins.", "It has no gap, as the valence and conduction bands overlap, by at least 0.10 eV.", "With spin–orbit coupling it has no gap, as the valence and conduction bands overlap by at least 0.07 eV. Without it there is none, as they overlap by at least 0.10 eV. The two overlaps come from different k-points, so a change in them needn't all be the coupling's.", "Its bands, in r²SCAN+rVV10, touch or overlap only slightly, and that functional can close a real gap."]}, "run_times": {"relaxation_and_ground_state": ["The learned potential PET-OMat, first guess at the structure, which DFT may not use (12 atoms): 10 s on 4 vCPUs (AMD EPYC).", "r²SCAN+rVV10 single point, 2 runs (12 atoms): 21 s (144 k-points, light settings) and 30 s (48 k-points, spin-polarised) on 4 vCPUs (Intel Xeon).", "r²SCAN+rVV10 single point, 2 runs (12 atoms, 144 k-points, spin-polarised, light settings): 6 s each on 16 vCPUs (AMD EPYC).", "r²SCAN+rVV10 relaxation, 3 runs (12 atoms): from 9 s (80 k-points, 6 steps) to 20 s (432 k-points, 4 steps) on 16 vCPUs (AMD EPYC), summing to 41 s.", "r²SCAN+rVV10 single point with band energies, 4 runs (12 atoms, 180 k-points): from 7 s (bands at 10 k-points) to 24 s (bands at 514 k-points) on 16 vCPUs, summing to 62 s.", "r²SCAN+rVV10 single point with density of states (12 atoms, 96 k-points, 768-point k-mesh for the density of states): 33 s on 16 vCPUs (Intel Xeon).", "r²SCAN+rVV10+SOC single point with density of states (12 atoms, 96 k-points, 768-point k-mesh for the density of states): 3.8 min on 16 vCPUs (AMD EPYC).", "r²SCAN+rVV10+SOC single point with band energies (12 atoms, 96 k-points, bands at 14 k-points): 15 s on 16 vCPUs (AMD EPYC).", "Together these used 1.8 vCPU-hours."]}}